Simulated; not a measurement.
{"material": "Pm-3m YZn(110) on P2₁/m HfTe₃(001)", "family": "joints between two conductors", "design": {"substrate": "HfTe3", "film": "YZn", "fit": 1}, "method": "One abrupt interface between two stoichiometric slabs in vacuum, at 0 K, with the film strained to the substrate. Each crystal was relaxed beforehand in r²SCAN+rVV10 in VASP. The learned potential PET-MAD ranked its faces and endings, and with D3 chose the arrangement, and but for a ferromagnet set the film's thinning and inner displacements and each slab's far face, which DFT holds as they are. r²SCAN+rVV10 in our DFT code (PAW, 480 eV, dipole correction) relaxed up to 6 Å on each side of the interface, and the same atoms of each slab alone, for up to three pairs of endings. The values are those of the pair with the highest work of separation less what its two cuts cost in the potential.", "check_against_measurements": {"summary": "The works were compared with published values for 30 pairs. The 6 pairs of solid elements, whose values rest on estimated surface energies, were 0.27 J/m² off (root mean square), but the 24 of a metal on a carbide, nitride or boride, mostly measured as liquid drops and then raised by 28% (the median by which the solid metals' calculated surface energies exceed their liquids' measured surface tensions), were 1.3 J/m² too high on average, and their differences hardly beat predicting none (1.15 against 1.26 J/m²). The work functions of 41 faces, nearly all of elements, were 0.31 eV off, and 0.11 eV too low on average. Works between other compounds, and the distance, are unchecked. About a fifth of the library was added after this comparison: most of its magnets, ordered alloys and semimetals, every crystal of over 24 atoms, and those with Pr, Nd or a noble gas.", "properties": {"work of separation": {"bar": "missed, with an error in a change of 1.18 J/m², against a bar of 0.45 and 1.44 for predicting no change", "least_change_taken_as_resolved": "1.45 J/m²"}, "contact potential": {"bar": "missed, with an error in a change of 0.41 eV, against a bar of 0.30 and 0.82 for predicting no change", "least_change_taken_as_resolved": "0.45 eV"}}}, "warnings": ["Nothing tests whether the two crystals would react, or whether this interface could be grown. Other faces, endings or oxygen contents can give very different values."], "substrate": {"formula": "HfTe3", "space_group": "P2_1/m", "lattice_lengths_A": [5.902, 3.93, 10.174], "face": "(001)", "cells_in_the_ending": 1, "outer_planes_before_relaxing": "Te₂, Hf at 1.7 Å, Te at 2.8 Å", "bare_work_function_eV": 5.03}, "film": {"formula": "YZn", "space_group": "Pm-3m", "lattice_lengths_A": [3.553, 3.553, 3.553], "face": "(110)", "cells_in_the_ending": 1, "outer_planes_before_relaxing": "YZn, YZn at 2.5 Å", "bare_work_function_eV": 3.71}, "fit": "4 cells of YZn(110) on 3 of HfTe₃(001), with [001] along [1-10], in 69.6 Å² and 88 atoms; the film is strained by +1.7% and −4.2% in the plane and +0.8% along its normal", "values": {"work_of_separation_J_per_m2": 1.57, "shortest_distance_across_A": 3.07, "contact_potential_eV": -1.32}, "standard_errors": {}, "definitions": {"work_of_separation_J_per_m2": "The energy to part the interface into two relaxed slabs, with the film still strained.", "shortest_distance_across_A": "The shortest distance between an atom of the substrate and one of the film.", "contact_potential_eV": "The film's work function less the substrate's, on the bare faces that join."}, "search": ["the learned potential PET-MAD, with D3's dispersion, relaxed 32 placings, and has a work of separation of 1.67 J/m² for this one", "HfTe₃ ends, before relaxing and in one cell of its face, in Te₂, Hf at 1.7 Å, Te at 2.8 Å", "YZn ends, before relaxing and in one cell of its face, in YZn, YZn at 2.5 Å"], "other_endings": [], "bonding": "shortest distance across 3.07 Å (Y–Te, the film's atom first); contacts within 1.17 times their covalent radii and 0.7 Å of both atoms' shortest: Y–Te 17.2 per nm² at 3.07–3.32 Å, Y–Hf 1.4 per nm² at 3.76 Å", "structure": {"cell_A": [[3.93, 5.902, 0.0], [-7.861, 5.902, 0.0], [0.0, 0.0, 43.2]], "symbols": "Te Te Hf Te Te Hf Te Te Te Te Hf Te Te Hf Te Te Te Te Hf Te Te Hf Te Te Te Te Hf Te Te Hf Te Te Te Te Hf Te Te Hf Te Te Te Te Hf Te Te Hf Te Te Y Zn Y Zn Y Zn Y Zn Y Zn Y Zn Y Zn Y Zn Y Zn Y Zn Y Zn Y Zn Y Zn Y Zn Y Zn Y Zn Y Zn Y Zn Y Zn Y Zn", "substrate_atoms": 48, "positions_from_the_learned_potential_A": [[-2.94, 6.8, 6.86], [-2.95, 9.63, 6.89], [-0.98, 8.21, 8.54], [-4.91, 5.26, 9.7], [-2.95, 8.2, 10.73], [-6.88, 5.26, 11.88], [-4.91, 3.84, 13.52], [-0.98, 6.65, 13.58], [-2.95, 8.23, 16.92], [-2.95, 11.04, 16.97], [-4.91, 3.72, 18.62], [-0.99, 6.66, 19.79], [-2.94, 9.62, 20.81], [-2.95, 6.67, 21.94], [-4.91, 5.21, 23.63], [-0.98, 8.11, 23.64], [-6.87, 6.8, 6.86], [0.98, 3.73, 6.89], [-4.91, 8.21, 8.54], [2.95, 5.26, 9.7], [0.98, 2.3, 10.73], [0.98, 5.26, 11.88], [-4.91, 9.74, 13.52], [-4.91, 6.65, 13.58], [0.98, 2.32, 16.92], [0.98, 5.14, 16.97], [-4.91, 9.62, 18.62], [-4.9, 6.68, 19.79], [0.98, 3.72, 20.81], [-6.88, 6.66, 21.9], [2.94, 5.17, 23.61], [-4.92, 8.14, 23.67], [0.99, 6.8, 6.86], [-2.95, 3.73, 6.89], [-0.98, 2.3, 8.54], [-0.98, 5.26, 9.7], [-2.95, 2.3, 10.73], [-2.95, 5.26, 11.88], [-0.98, 3.84, 13.52], [-0.98, 0.75, 13.58], [-2.95, 2.32, 16.92], [-2.95, 5.14, 16.97], [-0.98, 3.72, 18.62], [-0.98, 0.77, 19.78], [-2.95, 3.71, 20.81], [0.99, 6.67, 21.9], [-0.98, 5.18, 23.67], [-0.97, 2.25, 23.6], [-0.97, 0.78, 36.34], [-5.89, 6.68, 36.19], [-6.88, 5.21, 33.76], [0.0, 2.26, 33.87], [-0.98, 0.79, 31.27], [-5.9, 6.69, 31.27], [-6.87, 5.22, 28.87], [0.04, 2.39, 28.62], [-0.99, 0.78, 26.31], [-5.91, 6.6, 26.52], [-4.9, 3.73, 36.34], [-1.96, 3.73, 36.19], [-2.95, 2.26, 33.76], [-3.93, 5.21, 33.87], [-4.91, 3.74, 31.27], [-1.96, 3.74, 31.27], [-2.95, 2.25, 28.87], [-3.88, 5.32, 28.6], [-4.9, 3.72, 26.3], [-2.0, 3.7, 26.55], [0.99, 3.73, 36.34], [-3.92, 9.63, 36.19], [-4.91, 8.16, 33.76], [1.97, 5.21, 33.87], [0.98, 3.74, 31.27], [-3.93, 9.64, 31.27], [-4.91, 8.16, 28.73], [1.94, 5.09, 28.63], [0.98, 3.72, 25.8], [-3.88, 9.7, 26.53], [-2.94, 6.68, 36.34], [0.01, 6.68, 36.19], [-0.98, 5.21, 33.76], [-1.96, 8.16, 33.87], [-2.95, 6.69, 31.27], [0.0, 6.69, 31.27], [-0.98, 5.22, 28.75], [-2.0, 8.05, 28.62], [-2.96, 6.68, 25.75], [0.01, 6.73, 26.52]], "relaxed_positions_A": [[-2.94, 6.8, 6.86], [-2.95, 9.63, 6.89], [-0.98, 8.21, 8.54], [-4.91, 5.26, 9.7], [-2.95, 8.2, 10.73], [-6.88, 5.26, 11.88], [-4.91, 3.84, 13.52], [-0.98, 6.65, 13.58], [-2.95, 8.23, 16.92], [-2.95, 11.04, 16.97], [-4.91, 3.72, 18.62], [-0.99, 6.66, 19.79], [-2.94, 9.62, 20.8], [-2.95, 6.67, 21.93], [-4.92, 5.23, 23.65], [-0.97, 8.12, 23.65], [-6.87, 6.8, 6.86], [0.98, 3.73, 6.89], [-4.91, 8.21, 8.54], [2.95, 5.26, 9.7], [0.98, 2.3, 10.73], [0.98, 5.26, 11.88], [-4.91, 9.74, 13.52], [-4.91, 6.65, 13.58], [0.98, 2.32, 16.92], [0.98, 5.14, 16.97], [-4.91, 9.62, 18.62], [-4.9, 6.68, 19.79], [0.98, 3.72, 20.79], [-6.86, 6.67, 21.87], [2.93, 5.19, 23.59], [-4.93, 8.14, 23.66], [0.99, 6.8, 6.86], [-2.95, 3.73, 6.89], [-0.98, 2.3, 8.54], [-0.98, 5.26, 9.7], [-2.95, 2.3, 10.73], [-2.95, 5.26, 11.88], [-0.98, 3.84, 13.52], [-0.98, 0.75, 13.58], [-2.95, 2.32, 16.92], [-2.95, 5.14, 16.97], [-0.98, 3.72, 18.62], [-0.98, 0.77, 19.78], [-2.96, 3.71, 20.8], [0.97, 6.68, 21.87], [-0.97, 5.2, 23.65], [-0.96, 2.26, 23.58], [-0.97, 0.77, 36.4], [-5.88, 6.67, 36.25], [-6.87, 5.2, 33.82], [0.01, 2.25, 33.94], [-0.98, 0.78, 31.33], [-5.89, 6.68, 31.33], [-6.88, 5.21, 28.87], [0.03, 2.41, 28.65], [-0.99, 0.79, 26.27], [-5.91, 6.57, 26.53], [-4.9, 3.72, 36.4], [-1.95, 3.72, 36.25], [-2.94, 2.25, 33.82], [-3.92, 5.21, 33.94], [-4.91, 3.73, 31.33], [-1.96, 3.73, 31.33], [-2.94, 2.25, 28.87], [-3.87, 5.33, 28.64], [-4.9, 3.72, 26.32], [-2.0, 3.7, 26.55], [1.0, 3.72, 36.4], [-3.92, 9.62, 36.25], [-4.91, 8.15, 33.82], [1.97, 5.21, 33.94], [0.99, 3.73, 31.33], [-3.93, 9.63, 31.33], [-4.91, 8.14, 28.77], [1.94, 5.05, 28.64], [0.99, 3.72, 25.82], [-3.87, 9.7, 26.54], [-2.93, 6.68, 36.4], [0.01, 6.67, 36.25], [-0.98, 5.2, 33.82], [-1.96, 8.16, 33.94], [-2.94, 6.68, 31.33], [0.0, 6.68, 31.33], [-0.97, 5.22, 28.79], [-2.01, 8.03, 28.65], [-2.95, 6.68, 25.7], [-0.01, 6.75, 26.54]], "largest_force_eV_per_A": 0.015}, "run_times": ["structure search with the learned potential PET-MAD and D3 (88 atoms): 93 s on 16 vCPUs (AMD EPYC).", "r²SCAN+rVV10 relaxation of a slab in our DFT code, 3 runs (40 to 88 atoms): 39 to 127 s each on 16 vCPUs (AMD EPYC, Intel Xeon).", "r²SCAN+rVV10 single point of a slab in our DFT code, 3 runs (40 to 88 atoms): 55 to 345 s each on 16 vCPUs (AMD EPYC, Intel Xeon)."]}